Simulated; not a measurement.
{"material": "amorphous C₅₄Si₄₆ at 2.598 g/cm³", "family": "covalent amorphous films", "design": {"base": "C", "second": "Si", "second_percent": 46, "third": null, "third_percent": 0, "fourth": null, "fourth_percent": 0, "packing": 99}, "nominal_atomic_percent": {"C": 54.0, "Si": 46.0}, "method": "One cell of this glass, which learned potentials quenched from the melt and DFT then relaxed. One cell's values scatter about the glass's. Springs hindered gas molecules from forming while it was hot, and where there is Si they also hinder any O from bonding to C or H. The density is an input. So fast a quench leaves far more dangling bonds than a real film has, and the composition may really crystallise or unmix. VASP then calculated the cells in r²SCAN+rVV10 at one k-point, without spin. A cell counts as relaxed if no force is over 0.15 eV/Å. A learned potential proposes how the ions follow a strain or a field, and directions in which it slides are pinned. That can leave one cell's modulus a fifth too high. The moduli are Voigt's averages, an upper bound. Neighbours are counted within 0.4 Å of the sum of their covalent radii but not across four-membered rings, and their means are over the atoms other than hydrogen. The mean bond length averages each kind of bond's median, and leaves out bonds to hydrogen. The formation energy is from the elements' crystals and molecules, whose runs had their own cutoff and k-meshes, with no correction. The electrons' responses are plain r²SCAN's. The spectrum is of independent electrons on a finer mesh, with the empty bands raised by HSE06's shift. The index is at 633 nm, from ε∞ in a finite field, with that spectrum's dispersion. A defect's absorption can pull a cell's index below √ε∞.", "check_against_measurements": {"summary": "Against measurements on deposited films, at their measured densities, this method's mean error, and its root-mean-square error in a change, were: Young's modulus 15% high and 31% (9 cases, and 4 with no value); index 31% high and 76% (10 cases, and 7 with no value); dielectric constant κ 4% low and 23% (13 cases, and 1 with no value). Over amorphous materials of all sorts, they were 1% high and 2% for 50 bond lengths, and 1% high and 13% for 53 coordination numbers. The index did no better than predicting no change. No formation energy or thermal conductivity was compared.", "properties": {"Young's modulus": {"bar": "missed, with an error in a change of 31%, against a bar of 22% and 143% for predicting no change", "least_change_taken_as_resolved": "37%"}, "dielectric constant κ": {"bar": "missed, with an error in a change of 23%, against a bar of 15% and 40% for predicting no change", "least_change_taken_as_resolved": "27%"}, "mean bond length": {"bar": "missed, with an error in a change of 2.7% among films, against a bar of 2% and 22% for predicting no change", "least_change_taken_as_resolved": "4%"}, "mean coordination number": {"bar": "missed, with an error in a change of 13% (15% among films), against a bar of 10% and 69% for predicting no change", "least_change_taken_as_resolved": "17%"}}, "failed": {"refractive index": "an error in a change of 76%, against a bar of 3.5% and 18% for predicting no change"}}, "atoms_in_the_cell": {"C": 54, "Si": 46}, "density_g_per_cm3": 2.598, "youngs_modulus_gpa": 253.867, "mean_coordination": 3.84, "mean_bond_length_angstrom": 1.921, "formation_energy_ev_per_atom": 0.254, "pressure_gpa": -14.615, "bulk_modulus_gpa": 112.573, "shear_modulus_gpa": 112.916, "failures": [], "structure_from_the_learned_potential": {"cubic_cell_side_angstrom": 10.744, "positions_angstrom": {"C": [[3.547, 7.658, 10.433], [4.828, 0.007, 5.299], [10.173, 1.219, 3.043], [7.973, 6.69, 8.403], [8.068, 3.984, 3.468], [0.081, 9.358, 6.535], [1.172, 8.123, 3.467], [10.186, 5.325, 2.927], [8.79, 5.123, 2.884], [7.197, 7.501, 5.319], [10.019, 2.785, 0.295], [2.845, 8.683, 6.126], [5.268, 3.138, 4.44], [4.308, 8.688, 2.701], [2.378, 0.975, 7.076], [6.95, 10.23, 3.26], [8.165, 9.247, 8.653], [7.446, 10.327, 2.019], [4.378, 3.628, 1.487], [5.448, 2.243, 7.624], [2.0, 3.448, 3.573], [1.166, 3.663, 8.381], [3.286, 2.03, 9.912], [5.005, 0.946, 1.918], [2.248, 10.22, 0.854], [4.478, 10.157, 8.5], [5.881, 9.294, 0.003], [5.823, 6.389, 1.45], [2.079, 6.657, 8.352], [6.963, 3.965, 10.188], [1.887, 0.04, 4.111], [0.547, 7.606, 0.445], [10.019, 10.43, 0.356], [5.375, 7.723, 7.861], [8.66, 3.307, 8.14], [7.461, 1.211, 10.238], [9.819, 10.423, 3.497], [6.131, 5.0, 6.538], [1.523, 9.513, 8.986], [3.457, 5.801, 3.692], [9.567, 5.454, 10.385], [7.963, 1.351, 5.358], [8.474, 7.787, 9.087], [8.959, 7.79, 1.734], [3.137, 4.038, 6.521], [6.671, 6.796, 4.111], [4.279, 4.869, 9.249], [7.429, 2.909, 2.39], [10.081, 1.051, 8.273], [1.969, 0.953, 0.954], [1.84, 4.84, 0.484], [0.252, 2.712, 5.585], [1.048, 5.811, 5.586], [8.038, 8.608, 5.491]], "Si": [[4.818, 4.073, 7.478], [4.951, 8.034, 0.901], [1.016, 1.789, 4.006], [8.91, 0.096, 9.57], [1.587, 8.314, 7.512], [3.529, 4.067, 4.694], [6.664, 6.654, 7.004], [6.495, 4.637, 4.795], [10.674, 4.504, 0.638], [3.212, 9.479, 9.889], [4.478, 9.101, 6.886], [10.287, 2.803, 9.058], [3.657, 1.862, 0.949], [4.935, 6.859, 3.184], [3.971, 6.721, 8.843], [6.085, 9.16, 8.953], [2.139, 6.981, 4.678], [9.513, 7.206, 10.659], [5.852, 1.661, 5.736], [8.037, 2.779, 0.554], [7.583, 6.63, 2.381], [2.609, 3.805, 9.705], [5.116, 10.313, 3.38], [8.23, 10.269, 4.559], [10.7, 7.188, 2.293], [5.568, 2.658, 2.63], [9.343, 2.144, 6.689], [2.846, 4.5, 2.186], [1.911, 6.639, 10.383], [8.602, 2.201, 3.697], [9.141, 9.655, 1.845], [0.774, 9.391, 10.706], [9.046, 8.987, 6.974], [0.837, 0.026, 7.789], [2.485, 9.397, 2.661], [0.019, 1.276, 1.134], [6.322, 0.163, 0.68], [5.391, 4.73, 0.212], [2.958, 10.629, 5.594], [6.971, 2.541, 8.892], [0.457, 9.583, 4.512], [0.554, 4.444, 4.463], [3.922, 1.18, 8.335], [1.764, 2.727, 6.844], [1.706, 5.226, 7.207], [8.316, 4.947, 9.167]]}}, "structure_relaxed_by_dft": {"cubic_cell_side_angstrom": 10.744, "positions_angstrom": {"C": [[3.553, 7.659, 10.432], [4.832, 10.684, 5.341], [10.165, 1.242, 3.032], [8.015, 6.709, 8.357], [8.027, 4.011, 3.55], [0.081, 9.343, 6.538], [1.168, 8.139, 3.477], [10.136, 5.393, 3.125], [8.769, 5.184, 2.997], [7.208, 7.507, 5.317], [10.037, 2.769, 0.248], [2.84, 8.641, 6.1], [5.246, 3.094, 4.449], [4.274, 8.68, 2.7], [2.377, 0.95, 7.075], [6.936, 10.178, 3.242], [8.149, 9.278, 8.673], [7.447, 10.286, 1.997], [4.372, 3.643, 1.492], [5.458, 2.228, 7.628], [1.974, 3.47, 3.575], [1.175, 3.647, 8.375], [3.291, 2.022, 9.907], [5.014, 0.955, 1.934], [2.247, 10.216, 0.84], [4.462, 10.129, 8.535], [5.831, 9.331, 10.737], [5.822, 6.402, 1.455], [2.101, 6.66, 8.358], [6.971, 3.99, 10.174], [1.882, 0.059, 4.099], [0.558, 7.598, 0.462], [10.024, 10.429, 0.353], [5.397, 7.714, 7.847], [8.655, 3.303, 8.122], [7.465, 1.235, 10.259], [9.814, 10.441, 3.488], [6.127, 4.993, 6.522], [1.51, 9.499, 8.981], [3.458, 5.805, 3.707], [9.603, 5.47, 10.291], [7.946, 1.333, 5.35], [8.508, 7.798, 9.083], [8.965, 7.77, 1.722], [3.139, 4.029, 6.517], [6.648, 6.896, 4.095], [4.293, 4.864, 9.24], [7.435, 2.939, 2.397], [10.066, 1.033, 8.253], [1.983, 0.97, 0.946], [1.853, 4.849, 0.458], [0.25, 2.707, 5.591], [1.103, 5.812, 5.611], [8.035, 8.623, 5.53]], "Si": [[4.827, 4.059, 7.48], [4.906, 8.035, 0.933], [1.003, 1.805, 4.001], [8.904, 0.107, 9.588], [1.579, 8.297, 7.502], [3.521, 4.058, 4.682], [6.687, 6.649, 6.979], [6.49, 4.557, 4.792], [10.738, 4.468, 0.393], [3.18, 9.464, 9.889], [4.484, 9.083, 6.864], [10.278, 2.772, 9.018], [3.667, 1.873, 0.954], [4.939, 6.864, 3.217], [3.994, 6.726, 8.841], [6.12, 9.139, 8.931], [2.18, 7.038, 4.701], [9.535, 7.205, 10.665], [5.856, 1.631, 5.742], [8.058, 2.823, 0.553], [7.578, 6.66, 2.42], [2.639, 3.801, 9.686], [5.112, 10.273, 3.391], [8.218, 10.276, 4.553], [10.704, 7.177, 2.325], [5.567, 2.667, 2.631], [9.335, 2.118, 6.67], [2.833, 4.514, 2.186], [1.913, 6.646, 10.376], [8.592, 2.22, 3.7], [9.147, 9.642, 1.838], [0.763, 9.377, 10.709], [9.033, 8.979, 7.012], [0.83, 0.011, 7.787], [2.457, 9.425, 2.673], [0.018, 1.277, 1.126], [6.319, 0.217, 0.689], [5.397, 4.746, 0.205], [2.939, 10.61, 5.591], [6.97, 2.539, 8.897], [0.442, 9.593, 4.514], [0.53, 4.45, 4.486], [3.924, 1.171, 8.331], [1.764, 2.705, 6.836], [1.74, 5.209, 7.238], [8.303, 4.944, 9.131]]}}, "run_times": ["melt and quenches on learned NEPs in LAMMPS, and an anneal on PET-MAD-S 1.6, 6 runs (100 atoms): 3,178 to 3,315 s each on 4 vCPUs (Intel Xeon).", "r²SCAN+rVV10 relaxation in VASP, 6 runs (100 atoms): 334 to 1,867 s each on 16 vCPUs (AMD EPYC, Intel Xeon).", "r²SCAN response to a field in VASP, with no result, 2 runs: 43 to 71 s each on 16 vCPUs (AMD EPYC, Intel Xeon).", "r²SCAN+rVV10 elastic constants in VASP, 6 runs (100 atoms): 534 to 1,924 s each on 16 vCPUs (AMD EPYC, Intel Xeon).", "HSE06 levels in VASP, 4 runs (100 atoms): 102 to 318 s each on 16 vCPUs (AMD EPYC, Intel Xeon).", "r²SCAN optical spectrum in VASP, 4 runs (100 atoms): 310 to 461 s each on 16 vCPUs (AMD EPYC, Intel Xeon).", "r²SCAN response to a field in VASP, 2 runs (100 atoms): 782 to 1,085 s each on 16 vCPUs (AMD EPYC).", "r²SCAN+rVV10 force constants in VASP, 2 runs (100 atoms): 481 to 729 s each on 16 vCPUs (AMD EPYC)."]}